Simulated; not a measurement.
{"formula": "BaAu2SnSeS3", "space_group": "P1", "property": "Pockels effect", "method": {"name": "r²SCAN perturbation theory for χ⁽²⁾, the Raman tensors and the Born charges, and r²SCAN+rVV10 finite displacements for the vibrations at Γ, in a clamped cell at 0 K and at low optical frequency", "program": "The DFT code, with our own scripts for combining those by Veithen, Gonze and Ghosez's formula", "known_error": "In our tests on three crystals whose gaps in r²SCAN are under 1.5 eV, CdSe's r was 0.9 times the measured one, GaAs's 1.4 times, and CuCl's had the wrong sign."}, "notes": ["r is in Voigt's notation, with x along a and y in the plane of a and b. Symmetry gives the entries that aren't listed, and all change sign in the inverted crystal.", "Each largest value is over all polarisations of the light and directions of the field. The field's sense, which isn't given, is the one that makes r positive, and its parts' signs follow that.", "A field E changes the refractive index n by −n³rE/2.", "The electrons' and the ions' parts are given for the six largest entries only.", "Where a cation has a lone pair, as Pb, Bi and Sn can, r²SCAN can greatly overstate the polar distortion, as it did in PbTiO₃ and Sn₂P₂S₆.", "The values leave out spin–orbit coupling."], "caution": "The crystal's structure or ground state is in some doubt; see the notes after the results.", "structure": {"cell": {"a": 6.552, "b": 6.53, "c": 6.57, "alpha": 119.42, "beta": 102.71, "gamma": 105.9}, "sites": [["Ba", "1a", 0, 0, 0], ["Au", "1a", 0.3228, 0.504, 0.8239], ["Au", "1a", 0.6934, 0.4989, 0.1655], ["Sn", "1a", 0.5023, 0.0072, 0.497], ["Se", "1a", 0.5038, 0.6004, 0.4594], ["S", "1a", 0.1531, 0.0456, 0.5383], ["S", "1a", 0.496, 0.9617, 0.1053], ["S", "1a", 0.8568, 0.3851, 0.8709]], "relaxed_in": "r²SCAN+rVV10", "starting_structure": "a calculated one from the Open Quantum Materials Database"}, "values": {"largest_r_pm_per_V": 4.65, "largest_n3r_pm_per_V": 73.3, "largest_n3r_over_the_permittivity_along_the_field_pm_per_V": 5.76, "of_the_largest_r": {"light_polarised": "at θ = 78° from z and φ = −82° from x", "field": "at θ = 55° from z and φ = 109° from x", "electrons_part_pm_per_V": 2.06, "ions_part_pm_per_V": 2.59, "clamped_permittivity_along_the_field": 12.8, "vibrations_that_give_most": [{"frequency_cm-1": 36, "part_pm_per_V": 1.45, "kinetic_energy": "65% on Ba and 16% on Au"}, {"frequency_cm-1": 223, "part_pm_per_V": -1.41, "kinetic_energy": "63% on Se and 31% on Sn"}, {"frequency_cm-1": 307, "part_pm_per_V": 0.97, "kinetic_energy": "83% on S and 12% on Au"}]}, "of_the_largest_n3r": {"light_polarised": "at θ = 90° from z and φ = −78° from x", "field": "at θ = 65° from z and φ = 102° from x", "refractive_index": 2.529, "r_pm_per_V": 4.54, "electrons_part_pm_per_V": 2.22, "ions_part_pm_per_V": 2.32, "vibrations_that_give_most": [{"frequency_cm-1": 223, "part_pm_per_V": -1.46, "kinetic_energy": "63% on Se and 31% on Sn"}, {"frequency_cm-1": 39, "part_pm_per_V": 1.29, "kinetic_energy": "57% on Ba and 26% on Au"}]}, "r_pm_per_V": {"r22": 3.62, "r13": -2.4, "r11": 2.28, "r43": -2.03, "r23": 1.87, "r32": -1.61, "r53": -1.49, "r62": -1.44, "r31": -1.32, "r21": -1.24, "r52": -0.98, "r33": 0.97, "r12": -0.82, "r61": -0.66, "r63": -0.64, "r41": 0.58, "r51": -0.26, "r42": 0.08}, "electrons_parts_pm_per_V": {"r22": 1.94, "r13": -0.72, "r11": 0.69, "r43": -0.7, "r23": 0.47, "r32": -0.66}, "ions_parts_pm_per_V": {"r22": 1.68, "r13": -1.68, "r11": 1.58, "r43": -1.33, "r23": 1.4, "r32": -0.95}, "refractive_indices_for_light_polarised": {"at θ = 51° from z and φ = −32° from x": 2.398, "at θ = 89° from z and φ = 58° from x": 2.539, "at θ = 39° from z and φ = 149° from x": 2.744}}, "ground_state": {"method": "r²SCAN+rVV10", "program": "dft", "energy_above_hull_meV_per_atom": 32, "magnetic_order": "none"}, "notes_on_the_results": {"notes": ["The electrons' response keeps r²SCAN's own gap, which is about 1.0 eV on its k-mesh, though a mesh can miss the band edges. The cell is clamped, as above its acoustic resonances, so the part that a piezoelectric strain adds is left out.", "The ratio of n³r to the clamped permittivity along the field is largest for about the same light and field as n³r. That permittivity is 12.6.", "The remaining notes are on the crystal's structure and ground state.", "At its size, the gap in r²SCAN+rVV10 is typically 20 to 40% too narrow, by our tests, and can be under half the real one."]}, "run_times": {"this_property": ["r²SCAN DFPT Raman tensors and χ⁽²⁾ with their ground state (8 atoms, 4×4×4 k-mesh, 6×6×6 k-mesh for the density and further k-points of its own for the field's response): 4.1 min on 16 vCPUs (AMD EPYC).", "r²SCAN+rVV10 finite-difference Γ-point phonons with their ground state (8 atoms, 5×5×5 k-mesh): 3.0 min on 16 vCPUs (AMD EPYC).", "r²SCAN DFPT permittivity and Born charges with their ground state (8 atoms, 5×5×5 k-mesh, further k-points of its own for the field's response): 49 s on 16 vCPUs (AMD EPYC).", "Together these used 2.1 vCPU-hours."]}}